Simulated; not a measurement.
{"formula": "Ti3Pd2Zn3", "space_group": "Immm", "property": "plasma frequency and Fermi velocity", "method": {"name": "r²SCAN", "program": "The DFT code and BoltzTraP2 26.3.1", "known_error": "In our tests on 28 metals, its plasma frequencies missed the measured ones by 13% in the median and were mostly too high, most of all in the magnets Fe and FeSn, at 1.7 and 2.6 times the measured."}, "notes": ["BoltzTraP2 interpolated the bands from 1796 irreducible k-points. The sums over the Fermi surface are at 300 K, without spin–orbit coupling. The plasma frequency is Drude's, unscreened. All electrons are taken to have one mean free path λ, which isn't calculated. Correlations that make electrons heavier are left out.", "These are the figures of the magnetic order that is given, and can change much with that order.", "The remaining notes are on the crystal's structure and ground state.", "r²SCAN can give a metal moments that are too large, or that the real one lacks, and can choose the wrong order."], "caution": "The crystal's structure or ground state is in some doubt; see the notes after the results.", "values": {"plasma_frequency_eV": 1.89, "rms_fermi_velocity_1e5_m_per_s": 2.26, "resistivity_times_mean_free_path_1e-16_ohm_m2": 34.5, "lowest_plasma_frequency_eV": 1.51, "highest_plasma_frequency_eV": 2.32, "resistivity_times_mean_free_path_along_best_axis_1e-16_ohm_m2": 24.1, "resistivity_times_mean_free_path_along_worst_axis_1e-16_ohm_m2": 54.1}, "structure": {"cell": {"a": 3.839, "b": 4.001, "c": 15.607}, "sites": [["Ti", "2a", 0, 0, 0], ["Ti", "4j", 0.5, 0, 0.3693], ["Pd", "4i", 0, 0, 0.2473], ["Zn", "2c", 0.5, 0.5, 0], ["Zn", "4j", 0.5, 0, 0.127]], "relaxed_in": "r²SCAN", "starting_structure": "a calculated one from the Alexandria database"}, "ground_state": {"method": "r²SCAN", "program": "dft", "energy_above_hull_meV_per_atom": 46, "magnetic_order": "antiferromagnetic"}, "notes_on_the_results": {"notes": ["The plasma frequency is 2.32 eV along a, 1.76 along b and 1.51 along c, with a root mean square of 1.89. On their own k-mesh, these sums have 0.40 states per eV and atom at the Fermi level.", "The resistivity times λ is 24.1 × 10⁻¹⁶ Ω m² along a, 37.2 along b and 54.1 along c, with a harmonic mean of 34.5.", "The remaining notes are on the crystal's structure and ground state.", "A non-collinear magnetic order, of which none was calculated, is likely to be lower.", "In its magnetic order, a distortion strains the crystal by up to 0.2%, which is averaged out in the structure that is given."]}, "run_times": {"this_property": ["r²SCAN single point with band energies, 11 runs (16 atoms, 400 k-points, spin-polarised): from 24 s (bands at 86 k-points) to 58 s (bands at 320 k-points) on 16 vCPUs, summing to 8.7 min.", "BoltzTraP2, band interpolation and Boltzmann transport, 4 runs (16 atoms, 22 bands): from 7 s (86 irreducible k-points) to 24 s (1,796 irreducible k-points) on 4 vCPUs (AMD EPYC), summing to 48 s.", "Together these used 2.4 vCPU-hours."]}}